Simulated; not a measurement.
{"formula": "Y2Te5", "space_group": "Cmcm", "property": "optical response and colour of a metal", "method": {"name": "r²SCAN+rVV10", "program": "dft", "known_error": "In our tests on 21 metals, its reflectance near 633 nm missed the measured one by 4 percentage points in the median, but by 19 to 28 in copper, TiN and AuAl₂, and in an earlier test by 38 in VN."}, "notes": ["The spectrum is that of independent particles, without local fields or spin–orbit coupling. The free electrons' damping isn't calculated, but taken as 0.1 eV. The transitions between bands are smeared by 0.1 eV, and their lifetimes, which would smooth peaks and dips, are left out.", "Local fields would change ε most for light polarised perpendicular to its layers.", "The lowest plasmon is taken as the first energy at which ε₁ rises through zero with an ε₂ under 2, or under 5 if that zero is sharp. The strongest peak of energy loss can lie far higher."], "values": {"unscreened_plasma_energy_of_free_electrons_eV": 5.64, "least_unscreened_plasma_energy_over_polarisations_eV": 0.12, "polarisation_of_plasmon_and_onset": "along a", "lowest_plasmon_eV": 2.25, "interband_onset_eV": null, "width_of_clear_window_above_plasmon_eV": 0.0, "reflectance_percent": {"450 nm": 35, "550 nm": 28, "633 nm": 53, "650 nm": 56}, "permittivity_at_633_nm": {"ε1": 0.51, "ε2": 3.3}, "dip_in_reflectance": {"wavelength_nm": 520, "reflectance_percent": 24}, "interband_ε2": {"0.5 eV": 24, "0.75 eV": 14, "1 eV": 6.5, "1.25 eV": 4.7, "1.5 eV": 3.7, "2 eV": 2.8, "3 eV": 9.0, "5 eV": 10}, "colour_CIELAB": {"L*": 65, "a*": 23, "b*": 1, "C*": 23}, "sunlight_absorbed_by_an_opaque_piece_percent": 45, "daylight_through_a_10_nm_film_percent": 58, "width_of_hyperbolic_range_eV": 1.74, "absorption_of_a_small_sphere_in_water_um2_per_um3": {"400 to 700 nm": 20, "700 to 1350 nm": 3.3}, "mean_interband_ε2_from_800_to_2500_nm": 10}, "structure": {"cell": {"a": 4.364, "b": 43.56, "c": 4.352}, "sites": [["Y", "4c", 0, 0.099, 0.25], ["Y", "4c", 0, 0.3072, 0.25], ["Te", "4c", 0, 0.1732, 0.25], ["Te", "4c", 0, 0.379, 0.25], ["Te", "4c", 0, 0.5429, 0.25], ["Te", "4c", 0, 0.7502, 0.25], ["Te", "4c", 0, 0.9572, 0.25]], "relaxed_in": "r²SCAN+rVV10", "starting_structure": "a calculated one, made by putting other elements into a structure from the Materials Project or the Crystallography Open Database and relaxing it with the learned potential PET-OMat"}, "ground_state": {"method": "r²SCAN+rVV10", "program": "dft", "energy_above_hull_meV_per_atom": 12, "magnetic_order": "none"}, "notes_on_the_results": {"notes": ["A reflectance is a flat surface's at normal incidence, and the colour is that of its mirror reflection in daylight. They and ε are means over polarisations. The film is free-standing, and the sunlight is AM1.5G. The sphere is far smaller than the wavelength, and a value for a range is a mean over photon energy. The dip is the lowest clear local minimum from 390 to 750 nm, and its place is only rough.", "The crystal is so anisotropic that the film is calculated from the whole tensor of ε, and not from its mean. The film's value is the daylight that passes through flat grains which are much wider than the wavelength, averaged over all their orientations, for unpolarised light that falls face on. A single crystal 10 nm thick would pass 53 to 66%, depending on its orientation. A film whose grains are far smaller than its thickness would pass 59%, by Bruggeman's effective medium. We haven't tested either model of the grains against a measured film, and grains of a size between them can give a value outside both.", "The free electrons' plasma energy is 5.64 eV (6.9 along a, 0.1 along b and 6.9 along c). The plasmon is given for light polarised along a, where the crystal conducts best. With the transitions between bands, the lowest plasmon lies at 2.25 eV, where that polarisation's ε₁ rises through zero and ε₂, with the free electrons' part, is 3.5. With such a loss a zero counts only if its width is under a fifth of its energy, and this one's width is 0.41 eV. By axis, the lowest plasmons are: 2.25 eV along a, none under 8 eV along b and 2.25 eV along c.", "Up to 8 eV, the mean ε₂ of the transitions between bands has local peaks of 27 at 0.6 eV and 13 at 4.2 eV. For light polarised along a, the ε₂ of the transitions between bands is already over 1 at 0.3 eV, the lowest energy that is looked at, so no onset is given. It is over 1 at the plasmon, so no clear window, in which it would stay under 1, opens there.", "At 633 nm, by axis, ε is −5.2 + 3.8i along a, 12 + 2.2i along b and −5.1 + 3.8i along c. Depending on the polarisation, it reflects 65% along a, 31% along b and 65% along c, a contrast of 34 points.", "Between 0.5 and 5 eV, a small sphere of it in water absorbs with its most prominent peak at 2.07 eV, where its cross-section for each volume is 42 μm² per μm³ and ε is −3.1 + 3.6i for the polarisation that absorbs most. By 5 eV that cross-section has risen further, to 51. The sphere's plasmon needs ε₁ near −3.5 and a small ε₂.", "From 0.3 eV, the lowest energy that is looked at, to 2.04 eV the crystal is hyperbolic: ε₁ is negative for one polarisation and positive for another, and in both larger in size than ε₂. The loss matters least at 0.96 eV, where ε is −51 + 15i along a, 11 + 0.95i along b and −50 + 16i along c. Its upper end is set by the negative ε₁, and just beyond it ε is −3.6 + 3.6i along a."]}, "run_times": {"this_property": ["r²SCAN+rVV10 single point with independent-particle optics (14 atoms, 180 k-points, 238 bands, k·p interpolation between the k-points): 96 s on 16 vCPUs (AMD EPYC)."]}}